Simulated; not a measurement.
{"formula": "CsBaRhH6", "space_group": "F-43m", "property": "band gap", "method": {"name": "HSE06, without phonons or spin–orbit coupling, but for the values that name the coupling", "program": "dft", "known_error": "In our tests on 13 compounds of Ru, Rh or Os without moments, to which it gave under 2.3 eV, HSE06's gap was always wider than the measured one, by 0.35 eV on average."}, "notes": ["If this gap lies between the filled and the empty d levels of Rh, excitations within that shell can absorb light far below it.", "The change that spin–orbit coupling makes to the gap is from HSE06 made self-consistent with it."], "structure": {"cell": {"a": 8.371}, "sites": [["Cs", "4a", 0, 0, 0], ["Ba", "4b", 0.5, 0.5, 0.5], ["Rh", "4c", 0.25, 0.25, 0.25], ["H", "24g", 0.0507, 0.25, 0.25]], "relaxed_in": "r²SCAN", "starting_structure": "a calculated one, made by putting other elements into a structure from the Materials Project or the Crystallography Open Database and relaxing it with the learned potential PET-OMat"}, "values": {"band_gap_eV": 4.02, "gap_type": "direct", "valence_top_at": "X", "conduction_bottom_at": "X", "least_direct_gap_eV": 4.02, "band_gap_with_spin_orbit_eV": 3.99, "least_direct_gap_with_spin_orbit_eV": 3.99}, "ground_state": {"method": "r²SCAN", "program": "dft", "energy_above_hull_meV_per_atom": 7, "band_gap_eV": 3.07, "magnetic_order": "none"}, "run_times": {"this_property": ["HSE06 single point (9 atoms, 4×4×4 k-mesh): 5 s on 16 vCPUs (Intel Xeon).", "r²SCAN+SOC single point with band energies (9 atoms, 4×4×4 k-mesh, with a search for the band edges over many further k-points): 7 s on 16 vCPUs (Intel Xeon).", "HSE06+SOC single point (9 atoms, 4×4×4 k-mesh): 45 s on 16 vCPUs (Intel Xeon).", "Together these used 15 vCPU-minutes."]}}